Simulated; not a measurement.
{"formula": "SrScBS4", "space_group": "P2_1/m", "property": "refractive index and optical absorption", "method": {"name": "r²SCAN by independent particles, moved to HSE06's gap, without excitons, local fields, phonons or spin–orbit coupling", "program": "dft", "known_error": "In our tests on 54 crystals with direct gaps over 1.2 eV, it missed the refractive index measured below the gap by 3% on average, while Abbe numbers were about a quarter too high, and absorption near the edge was often only half the measured."}, "notes": ["Local fields, which are strong in a molecule or a molecular ion, would lower the index most along its bonds, and can halve the birefringence.", "The onsets share the error of HSE06's gap. In our tests on 150 semiconductors to which it gave 1 to 4 eV, HSE06 missed the measured gap by 0.3 eV on average, and was up to about 1 eV too narrow in ionic ones.", "Coordinates of k are in the reciprocal axes of the conventional cell.", "The remaining notes are on the crystal's structure and ground state.", "The gap in r²SCAN is typically 20 to 30% too narrow, by our tests."], "values": {"refractive_index_at_long_wavelengths": 2.41, "electronic_permittivity": 5.83, "refractive_index_at_589_nm": 2.55, "refractive_index_at_589_nm_by_polarisation": {"at 35° from c": 2.49, "along b": 2.56, "at 18° from a": 2.61}, "birefringence_at_long_wavelengths": 0.084, "birefringence_at_589_nm": 0.112, "abbe_number": null, "onset_of_direct_absorption_at_1_per_μm_eV": 2.84, "onset_above_band_gap_eV": 0.6, "onset_of_direct_absorption_at_10_per_μm_eV": 3.75, "direct_absorption_at_589_nm_per_μm": 0, "efficiency_of_an_ideal_solar_cell_0.5_μm_thick_by_direct_absorption_percent": 6.6}, "structure": {"cell": {"a": 5.992, "b": 6.264, "c": 7.788, "beta": 107.39}, "sites": [["Sr", "2e", 0.2315, 0.25, 0.433], ["Sc", "2e", 0.269, 0.25, 0.9464], ["B", "2e", 0.7216, 0.25, 0.8228], ["S", "2e", 0.9111, 0.25, 0.6576], ["S", "2e", 0.9194, 0.25, 0.0668], ["S", "4f", 0.4873, 0.509, 0.2194]], "relaxed_in": "r²SCAN", "starting_structure": "a calculated one from the Alexandria database"}, "ground_state": {"method": "r²SCAN", "program": "dft", "energy_above_hull_meV_per_atom": 81, "magnetic_order": "none"}, "notes_on_the_results": {"notes": ["Every transition is moved up by 0.67 eV, which makes the least direct gap 2.48 eV, as in HSE06. The band gap in HSE06 is 2.24 eV, and without phonons nothing is absorbed between the two.", "The transition across r²SCAN's least direct gap, at a point near k = (0.32, 0, −0.08), is weak: its Kane energy 2|p|²/m is 0.09 eV, as a mean over polarisations. The first transition at that point whose mean Kane energy is 1 eV or more lies 2.17 eV higher.", "Direct absorption that is under 1 per μm, but can still matter in a thick piece, begins at the least direct gap of 2.48 eV.", "Some polarisation reaches 1 per μm at 2.52 eV, and at 3.46 eV all of them do, a spread of 0.94 eV. The first polarisation lies along b and the last at 8° from c, 90° apart. In between, the strongest absorption falls back to 0.73 per μm, at 2.76 eV.", "Up to 9 eV, the mean ε₂, smoothed by 0.1 eV, has a peak of 7.4 at 7.2 eV.", "The mean index rises by 0.1344 from 656 to 486 nm, for an Abbe number of 11.6, which doesn't count, since the crystal absorbs at or near those wavelengths.", "Sunlight (AM1.5G) offers 10.0 mA/cm² above the band gap of 2.24 eV, of which a film 500 nm thick on a mirror, with no reflection at its front, absorbs 3.7 by direct transitions. With only the radiative loss of a perfect absorber with that gap, a film's efficiency would be 6.6%."]}, "run_times": {"this_property": ["HSE06 single point with band energies (14 atoms, 36 k-points, bands at 3 k-points): 15 s on 16 vCPUs (AMD EPYC).", "r²SCAN single point with independent-particle optics (14 atoms, 60 k-points, 122 bands, k·p interpolation between the k-points): 73 s on 4 vCPUs (AMD EPYC).", "r²SCAN single point with independent-particle optics (14 atoms, 60 k-points, 1 k-point for the optics, 43 empty bands): 23 s on 4 vCPUs (AMD EPYC).", "Together these used 10 vCPU-minutes."]}}